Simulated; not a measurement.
{"step": "RhCl(PF3)2* + SiH3* → Rh(PF3)2* + SiH3Cl*", "face": "Rh(111)", "about": "Part of a network of reactions for the thermal atomic layer deposition of Rh on itself. The slab was cut from the crystal at rev-vdW-DF2's lattice (a = 3.811 Å), and is 6.6 Å thick, with its lowest 50% of atoms held. In rev-vdW-DF2's tests of this slab with Cl, CO and an adatom, a finer k-mesh than the energies' moved an energy of adsorption by up to 0.01 eV (0.6%), a wider cell (where the site was the same) by 0.04 eV (2.1%), and more held layers by 0.06 eV (3.0%), where the percentages are of those energies' mean size. The clean slab has no moment in rev-vdW-DF2, but r²SCAN+rVV10 has a magnetic state that is 3 meV an atom lower, which isn't used.", "method": "Plane-wave PAW DFT in our DFT code. rev-vdW-DF2 made the structures and vibrations, from starts that learned potentials proposed, and r²SCAN+rVV10, optB88-vdW and RPBE are single points on those structures. optB88-vdW is close kin to rev-vdW-DF2, so their agreement shows little, and RPBE has no dispersion, so it binds large fragments too weakly. A star marks what is adsorbed. Each fragment is alone in its cell on a clean face, where a film that grows is crowded and rough. Energies are electronic, with no zero-point energy unless they say so. The slab is Rh100, with its lowest 50 atoms held, in a cell of 1.57 nm² by 25 Å, with a dipole correction. Its k-mesh is 2×2 shifted for structures and 3×3 for energies, which are extrapolated from a Gaussian smearing of 0.2 eV. Each energy had a search for lower electronic states. rev-vdW-DF2's also tested for a magnet, and the other methods have spin only where it found one. Wavenumbers are with the slab held still, so by the reduced mass the stretch of a bond to one of its atoms is too low, by up to about half where that atom is much the lighter. Reactants and products are each at their lowest found, and apart, from runs that aren't among those timed here. For a metal complex that any cycle doses, a whole silane, H2, O2, O3 and N2O, that is only among the forms in which it lands from the gas. Atoms count as bonded within 1.22 times the sum of their covalent radii plus 0.1 Å, and hollows of different stacking aren't told apart.", "search": "The learned potential PET-MAD began 36 scans and 80 guesses with the bonds half made, and refined the lowest. Another learned potential climbed from 32 copies of the lowest tops. DFT tried 1 of the lowest paths, and a lower one may exist. Moves between sites and conformers are taken to be faster than the step. One calculator jumped between all these structures, which is the likely cause of any warning on its trajectory's energy.", "known_errors": ["Against 15 barriers of small molecules on Ru, Rh, Ir and NiAl, derived from measurements (three are those of functionals that match molecular beams, one of them RPBE), the mean absolute error was 0.41 eV (46% of the mean size) in rev-vdW-DF2, 0.50 (55%) in r²SCAN+rVV10, 0.35 (39%) in optB88-vdW and 0.16 (18%) in RPBE. On average rev-vdW-DF2 put the 7 from the gas 0.56 eV (77%) too low, the 5 splittings on the surface 0.29 eV (31%) too low and the 3 recombinations 0.28 eV (22%) too high. In rev-vdW-DF2, 29 differences between them of over 0.2 eV (0.87 on average) were 58% off, and 86% had the right sign. So rev-vdW-DF2 missed our pass mark (0.2 eV and 25%, with differences under 50% off and 85% right in sign). RPBE met it. Trends between faces are barely tested. No measured case had a halogen, a precursor or a large ligand, or was on Mo or a silicide.", "In all 26 whole reactions that were checked against tabulated enthalpies (of metal halides, carbonyls and RuO₄), all four methods put the way from the gaseous precursor to the film too far uphill, by a mean 1.6 to 1.9 eV a molecule (47% to 57% of the mean size). Their spread doesn't show this error, and how it's shared among the steps is unknown.", "A random 162 steps were searched again on PET-MAD alone, about three times as hard and from another seed. In rev-vdW-DF2 its top was over 0.1 eV lower (about 14% of a typical barrier) in 24, and that much higher in 11. Only 10 of the lower ones were converged saddles that lead to the products, and those were at most 0.5 eV lower.", "As a test of the program alone, VASP made r²SCAN+rVV10 single points on the same structures for 1099 steps of smaller fragments without spin. Its barriers differed from our DFT code's by a mean 0.004 eV (0.6% of their mean size), and by at most 0.03."], "outcome": "On the lowest proposed path DFT couldn't converge this step's saddle, so the barrier is only an estimate, which may be too high or too low. The top is no stationary point: DFT relaxed it with its reacting coordinates held where PET-MAD's path was highest, and with springs on any other bond within the adsorbate that was about to part. ", "in_rev-vdW-DF2": {"apart": {"RhCl(PF3)2*": "Rh to 3 Rh; Cl to 1 Rh; P to 1 Rh", "Rh(PF3)2*": "Rh to 3 Rh"}, "along_the_path": {"top": {"eV_against_the_top_on_the_structures_mesh": 0.0, "parting_Rh1–Cl2_Å": 3.7, "forming_Cl2–Si11_Å": 2.67, "bonded": "Cl to 1 Rh; Si to 3 Rh; H to 1 Rh (×3)"}}, "at_the_top": {"bonds_to_the_slab_Å": {"Cl2–Rh(s)": [2.38], "Si11–Rh(s)": [2.31, 2.31, 2.48], "H12–Rh(s)": [1.72], "H13–Rh(s)": [1.62], "H14–Rh(s)": [1.62]}, "own_bonds_Å": {"Rh1–P4": 2.22, "F3–P4": 1.57, "P4–F5": 1.58, "P4–F6": 1.58, "Rh1–P8": 2.22, "F7–P8": 1.58, "P8–F9": 1.57, "P8–F10": 1.58, "Rh1–Si11": 2.21, "Cl2–Si11": 2.67, "Si11–H12": 1.78, "Si11–H13": 1.78, "Si11–H14": 1.78}, "bader_charge_e": 0.19, "bader_charges_e": {"Rh1": -0.49, "Cl2": -0.46, "F3": -0.79, "P4": 2.39, "F5": -0.79, "F6": -0.8, "F7": -0.79, "P8": 2.39, "F9": -0.79, "F10": -0.8, "Si11": 1.85}, "work_function_eV": {"clean": 5.42, "with_it": 5.37}, "d_band_centre_of_the_bonded_atoms_when_clean_eV": -1.77, "largest_move_of_a_slab_atom_Å": 0.17, "wavenumbers_cm-1": "106i 11 14 16 24 31 41 48 57 75 94 138 145 152 191 198 219 226 231 277 310 311 330 341 343 352 352 467 482 501 777 783 787 797 813 833 836 845 914 1229 1830 1831", "structure_Å": "Rh1 0.00 0.00 3.80; Cl2 -3.00 1.73 2.49; F3 -3.04 -1.12 4.29; P4 -1.52 -1.54 4.31; F5 -1.45 -2.10 5.78; F6 -1.68 -2.92 3.55; F7 1.09 2.31 5.78; P8 0.57 2.08 4.31; F9 -0.54 3.20 4.27; F10 1.70 2.91 3.55; Si11 -0.77 0.44 1.78; H12 0.77 -0.44 1.88; H13 -2.00 -0.83 1.64; H14 -0.28 2.15 1.64; Rh(s) -3.23 1.86 0.12; Rh(s) -1.93 -0.55 0.05; Rh(s) 0.86 -0.50 0.16; Rh(s) -0.50 1.94 0.05"}}, "notes": ["SiH3* has no energy, as it relaxed to 3 H* + Si*.", "SiH3Cl* has no energy, as it relaxed to SiCl* + 3 H*.", "Whatever has over nine atoms other than H is in a wider cell than the rest. Each energy is taken against its own cell's clean slab."], "run_times": ["a search for a fragment's poses with the learned potential PET-MAD (110 atoms): 782 s on 16 vCPUs (AMD EPYC).", "a search for a step's saddles with the learned potential PET-MAD (114 atoms): 2,805 s on 16 vCPUs (AMD EPYC).", "rev-vdW-DF2 search for a saddle and its ends in our DFT code, with the learned potential PET-MAD choosing the steps (114 atoms): 2,207 s on 16 vCPUs (AMD EPYC).", "rev-vdW-DF2 relaxation of a slab in our DFT code (100 atoms): 59 s on 16 vCPUs (AMD EPYC).", "rev-vdW-DF2 single point on a slab in our DFT code, with a search for lower electronic states, 3 runs (100 to 114 atoms): 37 to 1,120 s each on 16 vCPUs (AMD EPYC).", "r²SCAN+rVV10 single point on a slab in our DFT code, with a search for lower electronic states, 2 runs (100 to 114 atoms): 352 to 975 s each on 16 vCPUs (AMD EPYC, Intel Xeon).", "optB88-vdW single point on a slab in our DFT code, with a search for lower electronic states, 2 runs (100 to 114 atoms): 75 to 120 s each on 16 vCPUs (AMD EPYC).", "RPBE single point on a slab in our DFT code, with a search for lower electronic states, 2 runs (100 to 114 atoms): 57 to 253 s each on 16 vCPUs (AMD EPYC, Intel Xeon).", "searches for saddles and their ends with a learned potential, and not DFT (114 atoms): 17 s on one shared H100.", "rev-vdW-DF2 force constants of an adsorbate by finite differences in our DFT code, 3 runs (114 atoms): 1,168 to 3,330 s each on 16 vCPUs (AMD EPYC, Intel Xeon)."]}